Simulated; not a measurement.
{"formula": "Sr2GdUO6", "space_group": "Fm-3m", "property": "refractive index and optical absorption", "method": {"name": "r²SCAN+U by independent particles, moved to HSE06's gap, without excitons, local fields, phonons or spin–orbit coupling", "program": "dft", "known_error": "We have no test on magnets, and in our tests on 54 other crystals with direct gaps over 1.2 eV, it missed the refractive index measured below the gap by 3% on average."}, "notes": ["Spin–orbit coupling, which is left out, splits a partly filled f shell, and may change the gap and this spectrum markedly.", "The onsets share the error of HSE06's gap. We have no test on such magnets, and in our tests on four magnetic dioxides of actinides HSE06 missed the measured gap by 0.3 eV on average.", "The remaining notes are on the crystal's structure and ground state.", "The ground state's moments on uranium are the spins alone, without the orbital moments that spin–orbit coupling brings. The real moments on uranium, and their order, may be quite different, or they may vanish.", "In our tests on UO₂, CeO₂ and CeF₃, the gap in r²SCAN+U was about 1 to 3 eV too narrow (against the measured gaps in Chen and Kaltsoyannis, J. Phys. Chem. C 126, 11426, 2022; Lukens et al., Chemical Science, 2023; and Itoh et al., Journal of Luminescence, 2009).", "With spin–orbit coupling a gap in r²SCAN+U is usually too narrow, so it needn't be nearer the real one than the gap without.", "r²SCAN+U can choose the wrong magnetic order, or give one to a crystal that really has none."], "caution": "The crystal's structure or ground state is in some doubt; see the notes after the results.", "values": {"refractive_index_at_long_wavelengths": 1.98, "electronic_permittivity": 3.9, "refractive_index_at_589_nm": 2.02, "abbe_number": 31, "onset_of_direct_absorption_at_1_per_μm_eV": 4.99, "onset_above_band_gap_eV": 1.7, "onset_of_direct_absorption_at_10_per_μm_eV": 5.45, "direct_absorption_at_589_nm_per_μm": 0, "efficiency_of_an_ideal_solar_cell_0.5_μm_thick_by_direct_absorption_percent": 0.1}, "structure": {"cell": {"a": 8.719}, "sites": [["Sr", "8c", 0.25, 0.25, 0.25], ["Gd", "4a", 0, 0, 0], ["U", "4b", 0.5, 0.5, 0.5], ["O", "24e", 0.256, 0, 0]], "relaxed_in": "r²SCAN+U (U = 1 eV on uranium)", "starting_structure": "a guess, made by putting other elements into a known structure and scaling its cell"}, "ground_state": {"method": "r²SCAN+U", "program": "dft", "energy_above_hull_meV_per_atom": 138, "magnetic_order": "ferromagnetic", "kind_of_order_is_decided_in_this_method": false}, "notes_on_the_results": {"notes": ["Every transition is moved up by 0.78 eV, which makes the least direct gap 3.31 eV, as in HSE06. The band gap in HSE06 is 3.29 eV, and without phonons nothing is absorbed between the two.", "The transition across r²SCAN+U's least direct gap, at Γ, is forbidden or nearly so: its Kane energy 2|p|²/m is under 0.01 eV. The first transition at that point whose mean Kane energy is 1 eV or more lies 2.48 eV higher.", "Direct absorption that is under 1 per μm, but can still matter in a thick piece, begins at the least direct gap of 3.31 eV.", "Up to 10 eV, the mean ε₂, smoothed by 0.1 eV, has peaks of 4.4 at 5.9 eV and 7.4 at 7.8 eV.", "In a magnet one shift for all transitions is crude, and those within an ion's own shell, which colour many such crystals, are missing. With uranium, spin–orbit coupling could lower the edge by anything from almost nothing to about 1.2 eV, and no value from this spectrum is corrected for that. If p, d or f levels of uranium form a band edge, spin–orbit coupling mixes them, which can brighten a weak or forbidden transition, though not one that parity forbids. r²SCAN+U misplaces the f levels of Gd and uranium, so the transitions from or to them are unreliable.", "The remaining notes are on the crystal's structure and ground state.", "The magnetic order is undecided, since the lowest states are too close to rank with confidence."]}, "run_times": {"this_property": ["HSE06 single point with band energies, 2 runs (10 atoms, 4×4×4 k-mesh, bands at 1 k-point, spin-polarised): 59 to 66 s each on 16 vCPUs (Intel Xeon).", "PBEsol+U single point, 2 runs (10 atoms, 16 k-points, spin-polarised): 6 to 8 s each on 4 vCPUs (Intel Xeon).", "PBEsol+U search for the lowest filling of the orbitals (10 atoms, 16 k-points, spin-polarised, light settings): 41 s on 4 vCPUs (Intel Xeon).", "r²SCAN+U single point with independent-particle optics, 2 runs (10 atoms, 6×6×6 k-mesh, spin-polarised): 47 s (1 k-point for the optics, 52 empty bands) and 4.5 min (69 empty bands, k·p interpolation between the k-points) on 4 vCPUs (Intel Xeon).", "Together these used 58 vCPU-minutes."]}}